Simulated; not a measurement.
{"formula": "Ca2SeF2", "space_group": "I4/mmm", "property": "relaxed structure and formation energy", "method": {"name": "r²SCAN", "program": "dft", "known_error": "On oxides and halides in our tests, it missed measured formation enthalpies by 0.07 eV per atom and volumes by 1% on average. Its competing phases and elements may have used any of our builds. Put on one zero, their energies agreed within 0.13 meV per atom in nine of ten, but about one magnetic run in fifty ended in another state."}, "notes": ["A learned potential took the relaxation's first steps, and DFT finished it. No distortion of lower symmetry was looked for, except any that an order of spins or orbitals brings, so the crystal may be unstable against one.", "The hull is built from a list of measured and predicted phases of these elements, in the same method. Most of those were relaxed by a learned potential and then loosely by DFT, which in a few left the potential's cell as it was.", "The formation energy is relative to fcc Ca, trigonal Se and F₂ molecules.", "Our list of phases has no other structure of this formula, so none was compared.", "The gap in r²SCAN is typically 20 to 30% too narrow, by our tests."], "values": {"formation_energy_eV_per_atom": -3.41, "energy_above_hull_meV_per_atom": 66, "cohesive_energy_eV_per_atom": 5.1, "band_gap_eV": 3.24, "gap_is_direct": false, "least_direct_gap_eV": 3.53, "density_g_per_cm3": 3.75, "volume_Å3_per_atom": 17.47, "magnetic_order": "none", "dimensions_of_bonding": 3, "is_polar": false, "nearest_neighbours_Å": {"Ca–F": 2.31, "Ca–Se": 3.18}, "neighbours": {"Ca": "4 F at 2.31 Å and 4 Se at 3.18 Å [CaF₄Se₄ square antiprism]", "Se": "8 Ca at 3.18 Å", "F": "4 Ca at 2.31 Å"}, "shortest_distances_of_other_pairs_Å": {"Ca–Ca": 3.44}, "lowest_mixture_of_other_formulas": [{"formula": "CaF2", "space_group": "Fm-3m", "share_of_atoms": 0.6, "formation_energy_eV_per_atom": -4.245, "structure_is_from": "the Materials Project"}, {"formula": "CaSe", "space_group": "Fm-3m", "share_of_atoms": 0.4, "formation_energy_eV_per_atom": -2.324, "structure_is_from": "the Materials Project"}], "energy_above_that_mixture_meV_per_atom": 66}, "structure": {"cell": {"a": 3.787, "c": 12.185}, "sites": [["Ca", "4e", 0, 0, 0.3587], ["Se", "2a", 0, 0, 0], ["F", "4d", 0, 0.5, 0.25]], "relaxed_in": "r²SCAN", "before_relaxation": {"source": "a calculated one from the Alexandria database", "space_group": "I4/mmm", "cell": {"a": 3.822, "c": 12.34}, "sites": [["Ca", "4e", 0, 0, 0.359], ["Se", "2a", 0, 0, 0], ["F", "4d", 0, 0.5, 0.25]]}}, "notes_on_the_results": {"notes": ["Through its 4 Se and 4 F, Ca shares faces with 5 Ca, edges with 8 Ca, and corners with 8 Ca.", "No moments survive from a start with parallel spins.", "The band gap is indirect, from the zone-boundary point k = (0.5, 0, 0.5) to the zone-boundary point k = (0, 0, 1). The least direct gap lies at the zone-boundary point k = (0, 0, 1). Here k is in the reciprocal axes of the conventional cell."]}, "run_times": {"relaxation_and_ground_state": ["The learned potential PET-MAD, first guess at the structure, which DFT may not use (5 atoms): 15 s on 4 vCPUs (AMD EPYC).", "r²SCAN single point, 2 runs (5 atoms): 6 s (100 k-points, spin-polarised) and 6 s (400 k-points) on 4 vCPUs (AMD EPYC).", "r²SCAN relaxation (5 atoms, 100 k-points, 5 steps): 6 s on 4 vCPUs (AMD EPYC).", "r²SCAN single point with band energies, 2 runs (5 atoms, 100 k-points): 5 s (bands at 9 k-points) and 6 s (bands at 66 k-points) on 4 vCPUs (AMD EPYC).", "Together these used 2.9 vCPU-minutes."]}}